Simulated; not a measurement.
{"step": "NiO(EtCp)* → Ni(EtCp)* + O*", "abbreviations": {"EtCp": "ethylcyclopentadienyl, C7H9"}, "face": "Ni(111)", "about": "Part of a network of reactions for the thermal atomic layer deposition of Ni on itself. The slab was cut from the crystal at rev-vdW-DF2's lattice (a = 3.497 Å), and is 6.1 Å thick, with its lowest 50% of atoms held. It's a magnet in rev-vdW-DF2, with up to 0.7 μB on an atom, and the learned potentials that proposed its structures take no spin. In rev-vdW-DF2's tests of this slab with Cl, CO and an adatom, a finer k-mesh than the energies' moved an energy of adsorption by up to 0.01 eV (0.8%), a wider cell (where the site was the same) by 0.007 eV (0.4%), and more held layers by 0.01 eV (0.6%), where the percentages are of those energies' mean size. r²SCAN+rVV10 makes the clean slab a stronger magnet than rev-vdW-DF2 does (0.81 μB an atom against 0.65), and can stand apart on it: counted from CH₄ and H₂, it puts a C atom 0.48 eV higher, against at most 0.13 on the pure metals without spin.", "method": "Plane-wave PAW DFT in our DFT code. rev-vdW-DF2 made the structures and vibrations, from starts that learned potentials proposed, and r²SCAN+rVV10, optB88-vdW and RPBE are single points on those structures. optB88-vdW is close kin to rev-vdW-DF2, so their agreement shows little, and RPBE has no dispersion, so it binds large fragments too weakly. A star marks what is adsorbed. Each fragment is alone in its cell on a clean face, where a film that grows is crowded and rough. Energies are electronic, with no zero-point energy unless they say so. The slab is Ni64, with its lowest 32 atoms held, in a cell of 0.85 nm² by 25 Å, with a dipole correction. Its k-mesh is 2×2 shifted for structures and 3×3 shifted for energies, which are extrapolated from a Gaussian smearing of 0.2 eV. Each energy had a search for lower electronic states. rev-vdW-DF2's also tested for a magnet, and the other methods have spin only where it found one. Wavenumbers are with the slab held still, so by the reduced mass the stretch of a bond to one of its atoms is too low, by up to about half where that atom is much the lighter. Reactants and products are each at their lowest found, and apart, from runs that aren't among those timed here. Atoms count as bonded within 1.22 times the sum of their covalent radii plus 0.1 Å, and hollows of different stacking aren't told apart.", "search": "The learned potential PET-MAD began 18 scans and 40 guesses with the bonds half made, and refined the lowest, which it also tried at 24 other places. Another learned potential climbed from 32 copies of the lowest tops. DFT tried 3 of the lowest paths, and a lower one may exist. Moves between sites and conformers are taken to be faster than the step. One calculator jumped between all these structures, which is the likely cause of any warning on its trajectory's energy.", "known_errors": ["Against 15 barriers of small molecules on Ru, Rh, Ir and NiAl, derived from measurements (three are those of functionals that match molecular beams, one of them RPBE), the mean absolute error was 0.41 eV (46% of the mean size) in rev-vdW-DF2, 0.50 (55%) in r²SCAN+rVV10, 0.35 (39%) in optB88-vdW and 0.16 (18%) in RPBE. On average rev-vdW-DF2 put the 7 from the gas 0.56 eV (77%) too low, the 5 splittings on the surface 0.29 eV (31%) too low and the 3 recombinations 0.28 eV (22%) too high. In rev-vdW-DF2, 29 differences between them of over 0.2 eV (0.87 on average) were 58% off, and 86% had the right sign. So rev-vdW-DF2 missed our pass mark (0.2 eV and 25%, with differences under 50% off and 85% right in sign). RPBE met it. Trends between faces are barely tested. No measured case had a halogen, a precursor or a large ligand, or was on Mo or a silicide.", "In all 26 whole reactions that were checked against tabulated enthalpies (of metal halides, carbonyls and RuO₄), all four methods put the way from the gaseous precursor to the film too far uphill, by a mean 1.6 to 1.9 eV a molecule (47% to 57% of the mean size). Their spread doesn't show this error, and how it's shared among the steps is unknown.", "A random 162 steps were searched again on PET-MAD alone, about three times as hard and from another seed. In rev-vdW-DF2 its top was over 0.1 eV lower (about 14% of a typical barrier) in 24, and that much higher in 11. Only 10 of the lower ones were converged saddles that lead to the products, and those were at most 0.5 eV lower.", "As a test of the program alone, VASP made r²SCAN+rVV10 single points on the same structures for 1099 steps of smaller fragments without spin. Its barriers differed from our DFT code's by a mean 0.004 eV (0.6% of their mean size), and by at most 0.03."], "outcome": "The top is a saddle that was converged on DFT's forces, with a negative curvature along its mode. DFT relaxations from its two sides gave the structures before and after it. Those could stop at 0.05 eV/Å, so either may be a shelf and no true minimum.", "top_above_the_reactants_eV": {"rev-vdW-DF2": 0.17, "r²SCAN+rVV10": 0.29, "optB88-vdW": 0.17, "RPBE": 0.17, "range": "0.12 eV, 60% of their mean size (0.12 eV without RPBE)"}, "reaction_energy_eV": {"rev-vdW-DF2": -0.17, "r²SCAN+rVV10": 0.05, "optB88-vdW": -0.17, "RPBE": -0.24, "range": "0.29 eV, 184% of their mean size (0.22 eV without RPBE)", "signs": "differ"}, "rates": {"about": "By transition-state theory, at kT/h over the highest in free energy of the top and the two sides, with no tunnelling, diffusion or count of equivalent paths. Where two fragments meet, a constant is per site, and is to be multiplied by both coverages. The adsorbate's atoms vibrate harmonically on a rigid slab, with imaginary modes and those under 50 cm⁻¹ raised to that, which understates the entropy of what is loosely bound.", "°C": [200, 300, 400], "forward": {"rev-vdW-DF2_zero_point_change_to_the_top_eV": -0.01, "rev-vdW-DF2_prefactor_over_the_top_at_300_°C_per_s": "4.2e+12", "log10_rate_constant_per_s": {"rev-vdW-DF2": [10.9, 11.2, 11.4], "r²SCAN+rVV10": [9.6, 10.2, 10.5], "optB88-vdW": [11.0, 11.3, 11.5], "RPBE": [10.9, 11.3, 11.5], "range": [1.4, 1.1, 1.0], "range_without_RPBE": [1.4, 1.1, 1.0]}}, "backward": {"rev-vdW-DF2_zero_point_change_to_the_top_eV": -0.02, "rev-vdW-DF2_prefactor_over_the_top_at_300_°C_per_s": "3.5e+12", "log10_rate_constant_per_s": {"rev-vdW-DF2": [9.0, 9.6, 10.1], "r²SCAN+rVV10": [10.1, 10.5, 10.8], "optB88-vdW": [9.1, 9.8, 10.2], "RPBE": [8.3, 9.1, 9.6], "range": [1.8, 1.4, 1.2], "range_without_RPBE": [1.1, 0.9, 0.7]}}}, "in_rev-vdW-DF2": {"apart": {"NiO(EtCp)*": "Ni to 3 Ni; O to 3 Ni", "Ni(EtCp)*": "Ni to 3 Ni", "O*": "O to 3 Ni"}, "along_the_path": {"before": {"eV_against_the_top_on_the_structures_mesh": -0.17, "parting_Ni1–O18_Å": 1.89, "bonded": "Ni to 3 Ni; O to 3 Ni"}, "top": {"eV_against_the_top_on_the_structures_mesh": 0.0, "parting_Ni1–O18_Å": 2.38, "bonded": "Ni to 3 Ni; O to 3 Ni"}, "after": {"eV_against_the_top_on_the_structures_mesh": -0.34, "parting_Ni1–O18_Å": 3.96, "bonded": "Ni to 3 Ni; O to 3 Ni"}}, "at_the_top": {"bonds_to_the_slab_Å": {"Ni1–Ni(s)": [2.33, 2.37, 2.46], "O18–Ni(s)": [1.85, 1.85, 1.87]}, "own_bonds_Å": {"C2–C6": 1.53, "Ni1–C9": 2.15, "C6–C9": 1.5, "Ni1–C10": 2.14, "C9–C10": 1.43, "Ni1–C12": 2.1, "C10–C12": 1.43, "Ni1–C14": 2.06, "C12–C14": 1.43, "Ni1–C16": 2.08, "C9–C16": 1.44, "C14–C16": 1.44}, "bader_charge_e": -0.58, "bader_charges_e": {"Ni1": 0.43, "C2": 0.03, "C6": 0.07, "C9": -0.07, "C10": -0.09, "C12": -0.1, "C14": -0.1, "C16": -0.11, "O18": -0.9}, "work_function_eV": {"clean": 5.33, "with_it": 4.37}, "d_band_centre_of_the_bonded_atoms_when_clean_eV": -1.46, "moment_of_the_cell_μB": {"clean": 41.45, "with_it": 41.67}, "largest_move_of_a_slab_atom_Å": 0.11, "wavenumbers_cm-1": "80i 45 52 64 88 88 138 163 220 244 281 307 333 366 380 420 467 553 560 616 753 778 795 802 835 868 882 970 1002 1031 1032 1045 1054 1183 1214 1244 1284 1321 1341 1360 1380 1412 1431 1445 1456 2899 2920 2924 2988 3009 3122 3132 3141 3152", "structure_Å": "Ni1 0.00 0.00 1.89; C2 1.81 -2.96 3.61; H3 2.67 -3.65 3.64; H4 1.13 -3.22 4.44; H5 1.27 -3.13 2.67; C6 2.28 -1.51 3.71; H7 2.82 -1.36 4.66; H8 3.03 -1.31 2.92; C9 1.20 -0.48 3.61; C10 -0.19 -0.65 3.93; H11 -0.66 -1.58 4.22; C12 -0.87 0.59 3.71; H13 -1.93 0.77 3.84; C14 0.09 1.54 3.25; H15 -0.10 2.58 3.00; C16 1.37 0.88 3.19; H17 2.31 1.34 2.89; O18 -0.99 -2.06 1.22; Ni(s) 1.44 0.75 0.04; Ni(s) -1.06 0.81 -0.01; Ni(s) 0.27 -1.42 0.02; Ni(s) -1.03 -3.56 0.10; Ni(s) -2.30 -1.36 0.10"}}, "run_times": ["a search for a fragment's poses with the learned potential PET-MAD (82 atoms): 672 s on 16 vCPUs (Intel Xeon).", "a search for a step's saddles with the learned potential PET-MAD (82 atoms): 565 s on 16 vCPUs (Intel Xeon).", "rev-vdW-DF2 search for a saddle and its ends in our DFT code, with the learned potential PET-MAD choosing the steps (82 atoms): 1,817 s on 16 vCPUs (Intel Xeon).", "rev-vdW-DF2 relaxation of a slab in our DFT code (64 atoms): 78 s on 16 vCPUs (AMD EPYC).", "rev-vdW-DF2 single point on a slab in our DFT code, with a search for lower electronic states, 3 runs (64 to 82 atoms): 123 to 244 s each on 16 vCPUs (AMD EPYC, Intel Xeon).", "r²SCAN+rVV10 single point on a slab in our DFT code, with a search for lower electronic states, 2 runs (64 to 82 atoms): 859 to 2,091 s each on 16 vCPUs (AMD EPYC, Intel Xeon).", "optB88-vdW single point on a slab in our DFT code, with a search for lower electronic states, 2 runs (64 to 82 atoms): 180 to 463 s each on 16 vCPUs (AMD EPYC, Intel Xeon).", "RPBE single point on a slab in our DFT code, with a search for lower electronic states, 2 runs (64 to 82 atoms): 187 to 286 s each on 16 vCPUs (Intel Xeon).", "searches for saddles and their ends with a learned potential, and not DFT (82 atoms): 22 s on one shared H100.", "rev-vdW-DF2 force constants of an adsorbate by finite differences in our DFT code, 3 runs (82 atoms): 765 to 1,419 s each on 16 vCPUs (AMD EPYC)."]}